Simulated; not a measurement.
{"formula": "Sr3PtCu", "space_group": "P2_1/m", "property": "electric field gradients and quadrupole couplings", "method": {"name": "r²SCAN", "program": "dft", "known_error": "These runs use's own PAW data, which differ from the ground state's."}, "notes": ["The gradients are for atoms at rest. Vzz is the tensor's principal value of largest size. A coupling is the size of eQVzz/h, for the isotope's tabulated quadrupole moment Q (Stone, IAEA, INDC(NDS)-0833, 2021). A site's number counts its element's sites in the structure's order.", "Spin–orbit coupling is left out, which can move the gradients at and beside Pt. In our tests it moved some heavy elements' by next to nothing, and Bi's in Bi₂Se₃ by over half.", "We haven't compared a gradient at Pt with measurement, so the known error doesn't cover it."], "caution": "Some of these results are doubtful; see the notes after them.", "values": {"sites": {"Sr1": {"Vzz_1e21_V_per_m2": 3.5, "asymmetry": 0.23, "isotope": "87Sr", "quadrupole_coupling_size_MHz": 25.8, "highest_NQR_line_MHz": 4.29}, "Sr2": {"Vzz_1e21_V_per_m2": 3.55, "asymmetry": 0.04, "isotope": "87Sr", "quadrupole_coupling_size_MHz": 26.2, "highest_NQR_line_MHz": 4.36}, "Sr3": {"Vzz_1e21_V_per_m2": 7.34, "asymmetry": 0.32, "isotope": "87Sr", "quadrupole_coupling_size_MHz": 54.1, "highest_NQR_line_MHz": 8.94}, "Pt": {"Vzz_1e21_V_per_m2": -14.2, "asymmetry": 0.71, "Vzz_axis": "towards a neighbouring Cu"}, "Cu": {"Vzz_1e21_V_per_m2": -3.92, "asymmetry": 0.26, "isotope": "63Cu", "quadrupole_coupling_size_MHz": 20.9, "highest_NQR_line_MHz": 10.5}}}, "structure": {"cell": {"a": 7.311, "b": 4.212, "c": 10.97, "beta": 103.83}, "sites": [["Sr", "2e", 0.2215, 0.25, 0.0662], ["Sr", "2e", 0.2583, 0.25, 0.429], ["Sr", "2e", 0.7605, 0.25, 0.2455], ["Pt", "2e", 0.9302, 0.25, 0.7826], ["Cu", "2e", 0.5705, 0.25, 0.7208]], "relaxed_in": "r²SCAN", "starting_structure": "a calculated one from the Alexandria database"}, "ground_state": {"method": "r²SCAN", "program": "dft", "energy_above_hull_meV_per_atom": 65, "magnetic_order": "none"}, "notes_on_the_results": {"notes": ["By Löwdin's projections in the DFT code, Pt's d orbitals hold 9.22 electrons, and dxy + dx²−y² − (dxz + dyz)/2 − dz² is +0.01, with z along the axis of Vzz. These counts move charge from anions to cations, so they compare only between sites with like neighbours, and to about 0.03 electron. A positive imbalance makes Vzz more positive, but uneven p orbitals, which aren't counted, often outweigh it.", "The gradient at Pt is what is left of large parts that cancel.", "At Sr1, Sr2, Sr3 and Cu, a coarser mesh of k-points may change the gradient by up to a quarter, or by 0.04 × 10²¹ V/m² where it is small."]}, "run_times": {"this_property": ["r²SCAN single point with electric field gradients (10 atoms, 1,188 k-points): 55 s on 16 vCPUs (Intel Xeon).", "r²SCAN single point with electric field gradients on a coarser k-mesh as a check (10 atoms, 594 k-points): 3.4 min on 4 vCPUs (Intel Xeon).", "r²SCAN single point (10 atoms, 294 k-points): 18 s on 16 vCPUs (AMD EPYC).", "Together these used 33 vCPU-minutes."]}}